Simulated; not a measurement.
{"formula": "Cu3CrS4", "space_group": "P-43m", "property": "Bader charges", "method": {"name": "r²SCAN, with Bader's analysis of the density", "program": "our DFT code", "known_error": "In our tests on over 100 crystals, our DFT code's and VASP's mean charges of an element differed by 0.01 e in the median, and by about 0.3 e at most, in perchlorates, where our DFT code's match a calculation with all the electrons."}, "notes": ["A Bader charge is not an oxidation state: in a salt it's usually smaller, and in an alloy it also counts how the atoms share the space.", "Our own script averages the atoms' charges, and gives any maximum of the density on a bond between two like atoms of a non-metal or metalloid to those atoms.", "Electrons between the atoms, as in an electride, count as an atom's unless the density has a maximum there.", "The remaining notes are on the crystal's structure and ground state.", "Without a U, r²SCAN can turn an insulating sulfide or selenide with moments into a metal, as r²SCAN did GaV₄S₈ in our tests, though most such metals had no gap in HSE06 either.", "r²SCAN can give a metal moments that are too large, or that the real one lacks, and can choose the wrong order."], "structure": {"cell": {"a": 5.382}, "sites": [["Cu", "3c", 0, 0.5, 0.5], ["Cr", "1b", 0.5, 0.5, 0.5], ["S", "4e", 0.2655, 0.2655, 0.2655]], "relaxed_in": "r²SCAN", "starting_structure": "a calculated one, made by putting other elements into a structure from the Materials Project or the Crystallography Open Database and relaxing it with the learned potential PET-OMat"}, "values": {"mean_charges_e": {"Cu": 0.57, "Cr": 1.24, "S": -0.73}, "mean_basin_volumes_Å3": {"Cu": 13.4, "Cr": 9.4, "S": 26.6}}, "ground_state": {"method": "r²SCAN", "program": "our DFT code", "energy_above_hull_meV_per_atom": 46, "magnetic_order": "ferromagnetic"}, "run_times": {"this_property": ["Our DFT code, r²SCAN single point with Bader charges (8 atoms, 9×9×9 k-mesh, spin-polarised): 61 s on 4 vCPUs (AMD EPYC)."]}}